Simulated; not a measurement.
{"formula": "La2RhZn16", "space_group": "R3m", "property": "optical response and colour of a metal", "method": {"name": "r²SCAN", "program": "dft", "known_error": "In our tests on 21 metals, its reflectance near 633 nm missed the measured one by 4 percentage points in the median, but by 19 to 28 in copper, TiN and AuAl₂, and in an earlier test by 38 in VN."}, "notes": ["The spectrum is that of independent particles, without local fields or spin–orbit coupling. The free electrons' damping isn't calculated, but taken as 0.1 eV. The transitions between bands are smeared by 0.1 eV, and their lifetimes, which would smooth peaks and dips, are left out.", "A reflectance is a flat surface's at normal incidence, and the colour is that of its mirror reflection in daylight. They and ε are means over polarisations. The film is free-standing and has that mean ε, and the sunlight is AM1.5G. The sphere is far smaller than the wavelength, and a value for a range is a mean over photon energy.", "r²SCAN misplaces the f levels of La, so the transitions from or to them are unreliable.", "The lowest plasmon is taken as the first energy at which ε₁ rises through zero with an ε₂ under 2, or under 5 if that zero is sharp. The strongest peak of energy loss can lie far higher. Over 8 eV ε₁ often grazes zero, so the plasmon can be many eV wide, and another zero could have counted. Its energy hasn't been tested against measurement."], "values": {"unscreened_plasma_energy_of_free_electrons_eV": 3.09, "least_unscreened_plasma_energy_over_polarisations_eV": 3.0, "polarisation_of_plasmon_and_onset": "none, as they are those of the mean ε", "lowest_plasmon_eV": 12.65, "interband_onset_eV": null, "reflectance_percent": {"450 nm": 62, "550 nm": 64, "633 nm": 63, "650 nm": 63}, "permittivity_at_633_nm": {"ε1": -6.7, "ε2": 25}, "interband_ε2": {"0.5 eV": 130, "0.75 eV": 73, "1 eV": 51, "1.25 eV": 37, "1.5 eV": 31, "2 eV": 25, "3 eV": 12, "5 eV": 7.4}, "plasmonic_quality_−ε1/ε2_at_633_nm": 0.27, "colour_CIELAB": {"L*": 84, "a*": -1, "b*": 2, "C*": 2}, "sunlight_absorbed_by_an_opaque_piece_percent": 33, "daylight_through_a_10_nm_film_percent": 18, "width_of_hyperbolic_range_eV": 0.0, "absorption_of_a_small_sphere_in_water_um2_per_um3": {"400 to 700 nm": 15, "700 to 1350 nm": 4.0}, "mean_interband_ε2_from_800_to_2500_nm": 57}, "structure": {"cell": {"a": 9.012, "c": 13.147}, "sites": [["La", "3a", 0, 0, 0], ["La", "3a", 0, 0, 0.3264], ["Rh", "3a", 0, 0, 0.5589], ["Zn", "3a", 0, 0, 0.7581], ["Zn", "9b", 0.1639, 0.8361, 0.4914], ["Zn", "9b", 0.1667, 0.8333, 0.1484], ["Zn", "9b", 0.1694, 0.8306, 0.8388], ["Zn", "18c", 0, 0.2827, 0.6574]], "relaxed_in": "r²SCAN", "starting_structure": "a calculated one from the Alexandria database"}, "ground_state": {"method": "r²SCAN", "program": "dft", "energy_above_hull_meV_per_atom": 9, "magnetic_order": "none"}, "notes_on_the_results": {"notes": ["The free electrons' plasma energy is 3.09 eV (3.0 across c and 3.3 along c). With the transitions between bands, the lowest plasmon lies at 12.65 eV, where the mean ε₁ rises through zero and ε₂, with the free electrons' part, is 0.81.", "The mean ε₂ of the transitions between bands is already over 1 at 0.3 eV, the lowest energy that is looked at, so no onset is given. A clear window, in which it stays under 1 just above the plasmon, is looked for only where the plasmon lies under 5 eV.", "At 633 nm, depending on the polarisation, it reflects 61% across c and 66% along c, a contrast of 5 points.", "The absorption of a small sphere of it in water has no strong, clear peak between 0.5 and 5 eV, but rises to 71 μm² per μm³ by 5 eV. The sphere's plasmon needs ε₁ near −3.5 and a small ε₂."]}, "run_times": {"this_property": ["r²SCAN single point with independent-particle optics (19 atoms, 200 k-points, 238 bands, k·p interpolation between the k-points): 4.4 min on 4 vCPUs (AMD EPYC)."]}}